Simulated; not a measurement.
{"formula": "W18O49", "space_group": "P2/m", "property": "electric field gradients and quadrupole couplings", "method": {"name": "r²SCAN+U (U = 3 eV on W)", "program": "dft", "known_error": "In our tests on 74 crystals, none a known magnet or with a U, 83 quadrupole couplings lay typically 10% from the measured ones, but small ones can be far off, and in four salts with nearly degenerate d orbitals Fe's Mössbauer splittings were mostly 1.6 to 3 times too large."}, "notes": ["The gradients are for atoms at rest. Vzz is the tensor's principal value of largest size. A coupling is the size of eQVzz/h, for the isotope's tabulated quadrupole moment Q (Stone, IAEA, INDC(NDS)-0833, 2021). A site's number counts its element's sites in the structure's order.", "Spin–orbit coupling is left out, which can move the gradients at and beside W. In our tests it moved some heavy elements' by next to nothing, and Bi's in Bi₂Se₃ by over half.", "The gradients are those of the magnetic state, whose order, uneven filling of the orbitals or slight distortion can give a site a gradient or an asymmetry that the structure's symmetry forbids. Where it makes a site's atoms differ, the largest is given. An NQR line leaves out the hyperfine field of that order, which would split it.", "The remaining notes are on the crystal's structure and ground state.", "r²SCAN+U can choose the wrong magnetic order, or give one to a crystal that really has none.", "A U can give moments to a compound with one d electron that really has none, as it does the metal SrVO₃, and VO₂, whose ions really pair."], "caution": "Some of these results are doubtful; see the notes after them.", "values": {"sites": {"W1": {"Vzz_1e21_V_per_m2": -16.8, "asymmetry": 0.79}, "W2": {"Vzz_1e21_V_per_m2": -20.7, "asymmetry": 0.91}, "W3": {"Vzz_1e21_V_per_m2": 29.1, "asymmetry": 0.13}, "W4": {"Vzz_1e21_V_per_m2": 23.1, "asymmetry": 0.93}, "W5": {"Vzz_1e21_V_per_m2": -36.8, "asymmetry": 0.28}, "W6": {"Vzz_1e21_V_per_m2": -29.2, "asymmetry": 0.23}, "W7": {"Vzz_1e21_V_per_m2": -21.1, "asymmetry": 0.37}, "W8": {"Vzz_1e21_V_per_m2": 24.7, "asymmetry": 0.56}, "W9": {"Vzz_1e21_V_per_m2": -24.8, "asymmetry": 0.53}, "O1": {"Vzz_1e21_V_per_m2": 3.59, "asymmetry": 0.46, "Vzz_axis": "at 14° to its shortest bond (to W)", "isotope": "17O", "quadrupole_coupling_size_MHz": 2.22, "highest_NQR_line_MHz": 0.641}, "O2": {"Vzz_1e21_V_per_m2": 3.26, "asymmetry": 0.36, "Vzz_axis": "towards a neighbouring W", "isotope": "17O", "quadrupole_coupling_size_MHz": 2.02, "highest_NQR_line_MHz": 0.59}, "O3": {"Vzz_1e21_V_per_m2": -6.24, "asymmetry": 0.4, "Vzz_axis": "along b", "isotope": "17O", "quadrupole_coupling_size_MHz": 3.86, "highest_NQR_line_MHz": 1.12}, "O4": {"Vzz_1e21_V_per_m2": 4.15, "asymmetry": 0.04, "Vzz_axis": "towards a neighbouring W", "isotope": "17O", "quadrupole_coupling_size_MHz": 2.57, "highest_NQR_line_MHz": 0.771}, "O5": {"Vzz_1e21_V_per_m2": -4.43, "asymmetry": 0.51, "Vzz_axis": "along b", "isotope": "17O", "quadrupole_coupling_size_MHz": 2.74, "highest_NQR_line_MHz": 0.786}, "O6": {"Vzz_1e21_V_per_m2": -6.82, "asymmetry": 0.17, "Vzz_axis": "along b", "isotope": "17O", "quadrupole_coupling_size_MHz": 4.22, "highest_NQR_line_MHz": 1.26}, "O7": {"Vzz_1e21_V_per_m2": -3.82, "asymmetry": 0.68, "Vzz_axis": "along b", "isotope": "17O", "quadrupole_coupling_size_MHz": 2.36, "highest_NQR_line_MHz": 0.659}, "O8": {"Vzz_1e21_V_per_m2": -5.23, "asymmetry": 0.32, "Vzz_axis": "along b", "isotope": "17O", "quadrupole_coupling_size_MHz": 3.24, "highest_NQR_line_MHz": 0.954}, "O9": {"Vzz_1e21_V_per_m2": 3.89, "asymmetry": 0.88, "Vzz_axis": "at 29° to its shortest bond (to W)", "isotope": "17O", "quadrupole_coupling_size_MHz": 2.41, "highest_NQR_line_MHz": 0.65}, "O10": {"Vzz_1e21_V_per_m2": 3.36, "asymmetry": 0.96, "Vzz_axis": "towards a neighbouring W", "isotope": "17O", "quadrupole_coupling_size_MHz": 2.08, "highest_NQR_line_MHz": 0.554}, "O11": {"Vzz_1e21_V_per_m2": 3.8, "asymmetry": 0.67, "Vzz_axis": "towards a neighbouring W", "isotope": "17O", "quadrupole_coupling_size_MHz": 2.35, "highest_NQR_line_MHz": 0.658}, "O12": {"Vzz_1e21_V_per_m2": -6.19, "asymmetry": 0.08, "Vzz_axis": "along b", "isotope": "17O", "quadrupole_coupling_size_MHz": 3.83, "highest_NQR_line_MHz": 1.15}, "O13": {"Vzz_1e21_V_per_m2": -5.43, "asymmetry": 0.16, "Vzz_axis": "along b", "isotope": "17O", "quadrupole_coupling_size_MHz": 3.36, "highest_NQR_line_MHz": 1.0}, "O14": {"Vzz_1e21_V_per_m2": 4.54, "asymmetry": 0.32, "Vzz_axis": "towards a neighbouring W", "isotope": "17O", "quadrupole_coupling_size_MHz": 2.81, "highest_NQR_line_MHz": 0.828}, "O15": {"Vzz_1e21_V_per_m2": 3.42, "asymmetry": 0.44, "Vzz_axis": "towards a neighbouring W", "isotope": "17O", "quadrupole_coupling_size_MHz": 2.12, "highest_NQR_line_MHz": 0.614}, "O16": {"Vzz_1e21_V_per_m2": -3.87, "asymmetry": 0.45, "Vzz_axis": "along b", "isotope": "17O", "quadrupole_coupling_size_MHz": 2.4, "highest_NQR_line_MHz": 0.694}, "O17": {"Vzz_1e21_V_per_m2": 3.35, "asymmetry": 0.24, "Vzz_axis": "along b (towards a neighbouring W)", "isotope": "17O", "quadrupole_coupling_size_MHz": 2.08, "highest_NQR_line_MHz": 0.616}, "O18": {"Vzz_1e21_V_per_m2": -1.47, "asymmetry": 0.87, "Vzz_axis": "at 90° to its shortest bond (to W)", "isotope": "17O", "quadrupole_coupling_size_MHz": 0.912, "highest_NQR_line_MHz": 0.246}, "O19": {"Vzz_1e21_V_per_m2": -3.4, "asymmetry": 0.39, "Vzz_axis": "at 90° to its shortest bond (to W)", "isotope": "17O", "quadrupole_coupling_size_MHz": 2.1, "highest_NQR_line_MHz": 0.613}, "O20": {"Vzz_1e21_V_per_m2": 2.95, "asymmetry": 0.55, "Vzz_axis": "along b (towards a neighbouring W)", "isotope": "17O", "quadrupole_coupling_size_MHz": 1.82, "highest_NQR_line_MHz": 0.52}, "O21": {"Vzz_1e21_V_per_m2": 1.85, "asymmetry": 0.3, "Vzz_axis": "along b (towards a neighbouring W)", "isotope": "17O", "quadrupole_coupling_size_MHz": 1.14, "highest_NQR_line_MHz": 0.337}, "O22": {"Vzz_1e21_V_per_m2": 2.72, "asymmetry": 0.66, "Vzz_axis": "along b (towards a neighbouring W)", "isotope": "17O", "quadrupole_coupling_size_MHz": 1.68, "highest_NQR_line_MHz": 0.471}, "O23": {"Vzz_1e21_V_per_m2": 1.74, "asymmetry": 0.76, "Vzz_axis": "along b (towards a neighbouring W)", "isotope": "17O", "quadrupole_coupling_size_MHz": 1.07, "highest_NQR_line_MHz": 0.296}, "O24": {"Vzz_1e21_V_per_m2": 2.98, "asymmetry": 0.79, "Vzz_axis": "along b (towards a neighbouring W)", "isotope": "17O", "quadrupole_coupling_size_MHz": 1.84, "highest_NQR_line_MHz": 0.505}, "O25": {"Vzz_1e21_V_per_m2": -3.23, "asymmetry": 0.93, "Vzz_axis": "at 86° to its shortest bond (to W)", "isotope": "17O", "quadrupole_coupling_size_MHz": 2.0, "highest_NQR_line_MHz": 0.535}}}, "structure": {"cell": {"a": 14.059, "b": 3.788, "c": 17.76, "beta": 110.2}, "sites": [["W", "2m", 0.0264, 0, 0.7762], ["W", "2m", 0.0777, 0, 0.5779], ["W", "2m", 0.1238, 0, 0.0871], ["W", "2m", 0.1973, 0, 0.4144], ["W", "2m", 0.2514, 0, 0.7585], ["W", "2m", 0.2842, 0, 0.9533], ["W", "2m", 0.3506, 0, 0.2782], ["W", "2m", 0.3706, 0, 0.6273], ["W", "2m", 0.4971, 0, 0.8588], ["O", "1a", 0, 0, 0], ["O", "2m", 0.0319, 0, 0.1483], ["O", "2m", 0.0801, 0, 0.4643], ["O", "2m", 0.0867, 0, 0.313], ["O", "2m", 0.1029, 0, 0.697], ["O", "2m", 0.1775, 0, 0.8422], ["O", "2m", 0.2057, 0, 0.0158], ["O", "2m", 0.2302, 0, 0.6391], ["O", "2m", 0.2293, 0, 0.1863], ["O", "2m", 0.2853, 0, 0.3592], ["O", "2m", 0.3022, 0, 0.5184], ["O", "2m", 0.3587, 0, 0.8709], ["O", "2m", 0.3873, 0, 0.7456], ["O", "2m", 0.4119, 0, 0.0345], ["O", "2m", 0.415, 0, 0.1932], ["O", "2m", 0.4941, 0, 0.3547], ["O", "2n", 0.0351, 0.5, 0.7778], ["O", "2n", 0.0775, 0.5, 0.5788], ["O", "2n", 0.1256, 0.5, 0.0861], ["O", "2n", 0.191, 0.5, 0.4188], ["O", "2n", 0.2512, 0.5, 0.7595], ["O", "2n", 0.2841, 0.5, 0.9488], ["O", "2n", 0.3538, 0.5, 0.2803], ["O", "2n", 0.3678, 0.5, 0.63], ["O", "2n", 0.4894, 0.5, 0.8614]], "relaxed_in": "r²SCAN+U (U = 3 eV on W)", "starting_structure": "a measured one from the Crystallography Open Database"}, "ground_state": {"method": "r²SCAN+U", "program": "dft", "energy_above_hull_meV_per_atom": 8, "magnetic_order": "antiferromagnetic"}, "notes_on_the_results": {"notes": ["At O21, a coarser mesh of k-points changes the gradient by 6%.", "At O23, a coarser mesh of k-points changes the gradient by 8%.", "By Löwdin's projections, O12's p orbital along the axis of Vzz holds 1.75 electrons, and the two across it 1.63 each on average; O3's p orbital along the axis of Vzz holds 1.74 electrons, and the two across it 1.62 each on average; O6's p orbital along the axis of Vzz holds 1.76 electrons, and the two across it 1.62 each on average. These counts move charge from anions to cations, so they compare only between sites with like neighbours, and to about 0.03 electron. In our tests an imbalance of under 0.2 electron followed the gradient poorly.", "At W1, W2, W3, W4, W5, W6, W7, W8 and W9, a coarser mesh of k-points may change the gradient by up to a quarter, or by 0.04 × 10²¹ V/m² where it is small.", "We haven't compared a gradient at W1, W2, W3, W4, W5, W6, W7, W8 and W9 with measurement, so the known error doesn't cover it.", "Where the asymmetry is near 1, Vzz's sign and axis say little.", "The remaining notes are on the crystal's structure and ground state.", "Against the structure on which the magnetic orders were first compared, the lowest one's relaxation shifts atoms by up to 0.12 Å.", "The electrons with a U may settle in several states, and this is the lowest that a search found in this cell.", "The ground state's Fermi level lies about 1.1 eV above a gap of about 0.5 eV, with 8 electrons between them for every 67 atoms.", "The crystal comes out as a metal with its U, which suits insulators: a U favours moments, and an order of charges or orbitals that would open a gap can be missed.", "The ground state leaves out spin–orbit coupling, which is strong on W, and can change or remove the moments, and with them the order and any gap.", "A U works against bonds between atoms of Mo or W, and favours moments in their place: in our tests with r²SCAN, it removed the pairs of MoO₂'s measured structure, and took the real La₂Mo₂O₇ from 9 to 67 meV per atom above the hull. Here such atoms have moments and lie near enough to bond, so those moments, the structure and any gap may be false, and the crystal may seem more stable than it is."]}, "run_times": {"this_property": ["r²SCAN+U single point with electric field gradients, 2 runs (67 atoms, spin-polarised): 13 min (72 k-points) and 24 min (108 k-points) on 16 vCPUs (AMD EPYC).", "r²SCAN+U single point (67 atoms, 120 k-points, spin-polarised): 13 min on 32 vCPUs (AMD EPYC).", "Together these used 17 vCPU-hours."]}}